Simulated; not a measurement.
{"formula": "Eu3S4", "space_group": "I-43d", "property": "relaxed structure and ground state", "method": {"name": "vdW-DF2", "program": "VASP 6.6.1", "in_general": "The crystal is relaxed with density functional theory in VASP, a plane-wave PAW code, using vdW-DF2, a nonlocal van der Waals functional, with spin. DFT starts from a learned potential's guess (PET-MAD or PET-OMat) where that lies near the starting structure, and from the starting structure too where the guess goes far. A few collinear magnetic orders are tried wherever a moment survives, and the relaxation keeps the starting symmetry unless such an order lowers it. All this is at 0 K, for perfectly ordered crystals, without zero-point energy, spin–orbit coupling or a Hubbard U. VASP gives the energies, forces and stresses, and our own optimiser moves the atoms and the cell, with the stress corrected for the finite cutoff.", "caveats": ["The ground state's runs didn't search the filling of the open d or f shell, so a state of lower energy, perhaps with a gap, may have been missed."]}, "caution": "Some of these results are doubtful; see the notes after them.", "structure": {"cell": {"a": 8.838}, "sites": [["Eu", "12a", 0.375, 0, 0.25], ["S", "16c", 0.0692, 0.0692, 0.0692]], "relaxed_in": "vdW-DF2", "starting_structure": "a measured one from the Crystallography Open Database", "before_relaxation": {"space_group": "I-43d", "cell": {"a": 8.527}, "sites": [["Eu", "12a", 0.375, 0, 0.25], ["S", "16c", 0.0721, 0.0721, 0.0721]]}}, "values": {"volume_Å3_per_atom": 24.65, "density_g_per_cm3": 5.62, "formation_energy_eV_per_atom": -2.102, "band_gap_eV": 0.0, "magnetic_order": "ferromagnetic", "net_spin_moment_μB_per_formula_unit": 19.0, "largest_atomic_spin_moment_μB": 6.48}, "measured": ["Measured at an unlisted temperature: a = 8.527 Å (Palazzi and Jaulmes, Materials Research Bulletin 13, 1153, 1978; COD 1525042). The relaxed volume is 11.3% larger. In the measured cell, the relaxed fractional coordinates put every atom within 0.05 Å of its measured place."], "notes_on_the_results": {"notes": ["Relaxed Eu₃S₄: space group I-43d, 14 atoms in the primitive cell, 24.65 Å³ per atom, 5.62 g/cm³", "Neighbours: Eu has 8 S (4 at 2.93 and 4 at 3.20 Å). S has 6 Eu (3 at 2.93 and 3 at 3.20 Å).", "Formation energy: −2.102 eV per atom, from bcc Eu (space group Im-3m, antiferromagnetic in vdW-DF2) and orthorhombic S₈ (space group Fddd).", "Magnetism: ferromagnetic, with a net moment of 19.00 μB per formula unit (μ₀M = 1.283 T). The pairs that S bridges at over 140° are Eu–S–Eu at 6.05 Å (162°). The moments within atomic spheres, whose radii are about 0.4 of each atom's shortest bond and so grow with it, are Eu 6.48, S −0.18 μB.", "This is the lowest state found from 13 collinear starts. On the structure relaxed from parallel spins, rougher runs with fewer k-points give the states these energies in meV per Eu, by the share of Eu–Eu pairs that are opposed: parallel, 0; half at 4.13 Å, all at 4.94 Å and half at 6.05 Å, +45; half at 4.13 Å, half at 4.94 Å and half at 6.05 Å, +45; 2/3 at 4.13 Å, none at 4.94 Å and 2/3 at 6.05 Å, +49. With each relaxed and with the full k-points, the best other state lies 44 meV per Eu higher. The list leaves out further states, from +49 up.", "Band gap (vdW-DF2): none, as the valence and conduction bands overlap, by at least 0.12 eV. The density of states at the Fermi level, averaged over about 0.1 eV, is 1.61 per eV per atom. Its spin polarisation is 100%, in favour of the majority spin. It is a half-metal: the minority spin has a gap of 3.10 eV, with the Fermi level 0.39 eV above the gap's lower edge. But vdW-DF2 puts europium's filled 4f states too high, which often closes a gap, and makes what is said of the two spins unreliable. The electrons here nearly fill whole bands, so the real crystal may well be a semiconductor."], "on_the_method": {"caveats": ["The density of states at the Fermi level, averaged over about 0.1 eV, is 1.61 per eV per atom. Its spin polarisation is 100%, in favour of the majority spin. It is a half-metal: the minority spin has a gap of 3.10 eV, with the Fermi level 0.39 eV above the gap's lower edge. But vdW-DF2 puts europium's filled 4f states too high, which often closes a gap, and makes what is said of the two spins unreliable."]}}, "run_times": {"this_calculation": ["VASP, vdW-DF2 single point, 15 runs (14 atoms, spin-polarised): from 68 s (3×3×3 k-mesh, light settings) to 8.7 min (6×6×6 k-mesh) on 16 vCPUs, summing to 57 min.", "VASP, vdW-DF2 single point, 2 runs (28 atoms, 32 k-points, spin-polarised, light settings): 20 min to 3.1 h each on 32 vCPUs (AMD EPYC).", "The learned potential PET-OMat, finite-difference Hessian to precondition DFT's relaxation, 2 runs (14 atoms): 9 to 10 s each on 4 vCPUs (AMD EPYC).", "VASP, vdW-DF2 relaxation, 2 runs (14 atoms, spin-polarised): 10 min (4×4×4 k-mesh, 4 steps) and 23 min (6×6×6 k-mesh, 3 steps) on 16 vCPUs (AMD EPYC).", "VASP, vdW-DF2 single point with band energies (14 atoms, 6×6×6 k-mesh, bands at 34 k-points, spin-polarised): 10 min on 16 vCPUs (AMD EPYC).", "Together these used 136 vCPU-hours."]}}